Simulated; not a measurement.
{"formula": "Sr2GaTiS5", "space_group": "Cmc2_1", "property": "electric field gradients and quadrupole couplings", "method": {"name": "r²SCAN", "program": "dft", "known_error": "In our tests on 74 crystals, none a known magnet or with a U, 83 quadrupole couplings lay typically 10% from the measured ones, but small ones can be far off, and in four salts with nearly degenerate d orbitals Fe's Mössbauer splittings were mostly 1.6 to 3 times too large."}, "notes": ["The gradients are for atoms at rest. Vzz is the tensor's principal value of largest size. A coupling is the size of eQVzz/h, for the isotope's tabulated quadrupole moment Q (Stone, IAEA, INDC(NDS)-0833, 2021). A site's number counts its element's sites in the structure's order.", "The gradients are those of the magnetic state, whose order, uneven filling of the orbitals or slight distortion can give a site a gradient or an asymmetry that the structure's symmetry forbids. Where it makes a site's atoms differ, the largest is given. An NQR line leaves out the hyperfine field of that order, which would split it.", "The remaining notes are on the crystal's structure and ground state.", "r²SCAN can choose the wrong magnetic order, or give one to a crystal that really has none."], "caution": "Some of these results are doubtful; see the notes after them.", "structure": {"cell": {"a": 3.86, "b": 17.208, "c": 12.13}, "sites": [["Sr", "4a", 0, 0.1195, 0], ["Sr", "4a", 0, 0.1333, 0.3757], ["Ga", "4a", 0, 0.4387, 0.2493], ["Ti", "4a", 0, 0.2136, 0.6626], ["S", "4a", 0, 0.0539, 0.6434], ["S", "4a", 0, 0.2921, 0.0325], ["S", "4a", 0, 0.3106, 0.3075], ["S", "4a", 0, 0.3495, 0.6829], ["S", "4a", 0, 0.5013, 0.4089]], "relaxed_in": "r²SCAN", "starting_structure": "a calculated one from the Alexandria database"}, "values": {"sites": {"Sr1": {"Vzz_1e21_V_per_m2": -4.48, "asymmetry": 0.5, "isotope": "87Sr", "quadrupole_coupling_size_MHz": 33.0, "highest_NQR_line_MHz": 5.39}, "Sr2": {"Vzz_1e21_V_per_m2": -1.85, "asymmetry": 0.26, "isotope": "87Sr", "quadrupole_coupling_size_MHz": 13.7, "highest_NQR_line_MHz": 2.27}, "Ga": {"Vzz_1e21_V_per_m2": -4.64, "asymmetry": 0.72, "Vzz_axis": "towards a neighbouring S", "isotope": "69Ga", "quadrupole_coupling_size_MHz": 19.2, "highest_NQR_line_MHz": 10.4}, "Ti": {"Vzz_1e21_V_per_m2": 6.34, "asymmetry": 0.17, "isotope": "49Ti", "quadrupole_coupling_size_MHz": 37.9, "highest_NQR_line_MHz": 8.09}, "S1": {"Vzz_1e21_V_per_m2": 9.47, "asymmetry": 0.46, "isotope": "33S", "quadrupole_coupling_size_MHz": 15.9, "highest_NQR_line_MHz": 8.22}, "S2": {"Vzz_1e21_V_per_m2": 2.58, "asymmetry": 0.31, "isotope": "33S", "quadrupole_coupling_size_MHz": 4.33, "highest_NQR_line_MHz": 2.2}, "S3": {"Vzz_1e21_V_per_m2": 5.18, "asymmetry": 0.43, "isotope": "33S", "quadrupole_coupling_size_MHz": 8.69, "highest_NQR_line_MHz": 4.48}, "S4": {"Vzz_1e21_V_per_m2": -1.49, "asymmetry": 0.93, "isotope": "33S", "quadrupole_coupling_size_MHz": 2.49, "highest_NQR_line_MHz": 1.41}, "S5": {"Vzz_1e21_V_per_m2": 10.3, "asymmetry": 0.17, "isotope": "33S", "quadrupole_coupling_size_MHz": 17.3, "highest_NQR_line_MHz": 8.69}}}, "ground_state": {"method": "r²SCAN", "program": "dft", "energy_above_hull_meV_per_atom": 42, "magnetic_order": "antiferromagnetic"}, "notes_on_the_results": {"notes": ["By Löwdin's projections, Ga's p orbital along the axis of Vzz holds 0.59 electrons, and the two across it 0.57 each on average. These counts move charge from anions to cations, so they compare only between sites with like neighbours, and to about 0.03 electron. In our tests an imbalance of under 0.2 electron followed the gradient poorly.", "Where the asymmetry is near 1, Vzz's sign and axis say little.", "The remaining notes are on the crystal's structure and ground state.", "Without a U, the gap in r²SCAN of a compound with moments on an open d shell can be several times too narrow."]}, "run_times": {"this_property": ["r²SCAN single point with electric field gradients (18 atoms, 144 k-points, spin-polarised): 89 s on 16 vCPUs (AMD EPYC).", "r²SCAN single point (18 atoms, 144 k-points, spin-polarised): 1.7 min on 16 vCPUs (AMD EPYC).", "Together these used 50 vCPU-minutes."]}}